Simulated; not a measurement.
{"formula": "Cu4P3Se4", "space_group": "P-1", "property": "large polarons", "method": {"name": "r²SCAN, by Fröhlich's model and Feynman's solution of it, from the band masses, the Born charges and the vibrations at Γ", "program": "dft", "known_error": "In our tests on six simple semiconductors and halides, the electrons' coupling lay within 20% of the value that follows from measurements in five (listed by Devreese, arXiv:cond-mat/0004497) and was half of it in CuCl (whose measured phonon we took from memory), and holes, edges of d or f bands and compounds of Pb, Bi or Po weren't tested."}, "notes": ["Spin–orbit coupling is left out. Where an edge is made of the levels of Se, other than s levels, it can change that carrier's mass severalfold, and the other values change with the mass.", "Masses are in electron masses, at the polar phonons' energy from each band edge, and α is the Fröhlich coupling. The model leaves out short-range forces, which can trap a carrier whatever its α.", "Here k is in the reciprocal vectors of the cell that is given.", "The remaining notes are on the crystal's structure and ground state.", "r²SCAN puts Cu's and Ag's filled d levels too high, so such a compound's gap is typically 0.6 to 1.1 eV too narrow, and can close."], "caution": "Some of these results are doubtful; see the notes after them.", "structure": {"cell": {"a": 6.439, "b": 7.077, "c": 10.609, "alpha": 73.28, "beta": 75.19, "gamma": 77.37}, "sites": [["Cu", "2i", 0.1144, 0.0857, 0.0931], ["Cu", "2i", 0.1472, 0.5102, 0.2572], ["Cu", "2i", 0.295, 0.7882, 0.6907], ["Cu", "2i", 0.3739, 0.1213, 0.2552], ["P", "2i", 0.096, 0.0255, 0.5678], ["P", "2i", 0.1527, 0.3932, 0.9779], ["P", "2i", 0.3328, 0.5604, 0.0466], ["Se", "2i", 0.1943, 0.8424, 0.2917], ["Se", "2i", 0.2315, 0.4522, 0.7527], ["Se", "2i", 0.2904, 0.275, 0.4373], ["Se", "2i", 0.2925, 0.878, 0.9089]], "relaxed_in": "r²SCAN", "starting_structure": "a calculated one from the Materials Cloud three-dimensional crystals database, as copied in the data set Massive Atomic Diversity"}, "values": {"electron_frohlich_coupling": null, "electron_polaron_binding_meV": null, "electron_polaron_mass_m_e": null, "hole_frohlich_coupling": null, "hole_polaron_binding_meV": null, "hole_polaron_mass_m_e": null, "mean_longitudinal_polar_phonon_meV": null}, "ground_state": {"method": "r²SCAN", "program": "dft", "energy_above_hull_meV_per_atom": 7, "magnetic_order": "none"}, "notes_on_the_results": {"notes": ["A polar vibration is so soft that the coupling depends on small errors in the forces. The lowest polar one lies at 44 cm⁻¹, and its kinetic energy is 90% Cu. Adding (2.5 meV)² to the square of each vibration's energy changes the coupling by more than our limit of 8%.", "ε∞ is 9.76 and ε₀ is 12.5, and 1/ε∞ − 1/ε₀, as a mean over directions, is 0.0220. The longitudinal polar modes that screen most lie between 7 and 43 meV. One mean stands for them only roughly. Of all this, only ε∞ counts as a value.", "Electrons, at a point near k = (0.54, 0.11, 0.22): the conductivity mass is 0.46, and α uses ⟨√m⟩² = 0.54. Summed over the polar modes, α is 0.55, and with a mean phonon of 13 meV the length √(ħ/2mω) is 23.2 Å. The polaron is bound by 7.2 meV, and its mass is 0.51. With the band's anisotropy, the coupling is taken to add to the polaron's mass as α = 0.65 would in a round band. By direction and band, the masses run from about 0.26 to 2.1 or more, so one mass stands for them only roughly. None of these numbers for the electrons counts as a value, since they rest on that soft vibration.", "Holes, at a point near k = (−0.07, 0.36, 0.43): the conductivity mass is 1.1, and α uses ⟨√m⟩² = 1.4. Summed over the polar modes, α is 0.82, and with a mean phonon of 13 meV the length √(ħ/2mω) is 14.4 Å. The polaron is bound by 11.1 meV, and its mass is 1.3. With the band's anisotropy, the coupling is taken to add to the polaron's mass as α = 1.15 would in a round band. By direction and band, the masses run from about 0.50 to 3.5 or more, so one mass stands for them only roughly. None of these numbers for the holes counts as a value, since they rest on that soft vibration, and since in r²SCAN another valley at the zone-boundary point k = (0, 0.5, 0), or a flat stretch of the band, lies within 0.05 eV of their edge, and the model leaves that out.", "With so narrow a calculated gap, ε∞ and a light band's mass can be far off, and the polarons' values with them."]}, "run_times": {"this_property": ["r²SCAN DFPT Γ-point phonons, permittivity and Born charges with their ground state (22 atoms, 60 k-points, further k-points of its own for the field's response): 13 min on 16 vCPUs (Intel Xeon).", "r²SCAN single point with band energies, 5 runs (22 atoms, 24 k-points): from 6 s (bands at 7 k-points) to 43 s (bands at 393 k-points) on 16 vCPUs, summing to 1.9 min.", "r²SCAN single point with band energies, 3 runs (22 atoms, 24 k-points, bands at 1 k-point): 33 to 39 s each on 4 vCPUs (Intel Xeon), summing to 1.8 min.", "Together these used 4.1 vCPU-hours."]}}